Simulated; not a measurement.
{"formula": "Zr2FeGe2", "space_group": "P4/mbm", "property": "plasma frequency and Fermi velocity", "method": {"name": "r²SCAN", "program": "The DFT code and BoltzTraP2 26.3.1", "known_error": "In our tests on 28 metals, its plasma frequencies missed the measured ones by 13% in the median and were mostly too high, most of all in the magnets Fe and FeSn, at 1.7 and 2.6 times the measured."}, "notes": ["BoltzTraP2 interpolated the bands from 1200 irreducible k-points. The sums over the Fermi surface are at 300 K, without spin–orbit coupling. The plasma frequency is Drude's, unscreened. All electrons are taken to have one mean free path λ, which isn't calculated. Correlations that make electrons heavier are left out.", "These are the figures of the magnetic order that is given, and can change much with that order.", "The remaining notes are on the crystal's structure and ground state.", "r²SCAN puts the magnetic metals Cr, Fe and Co too low in energy beside many of their compounds, so one that has been made can seem unstable, most of all where that element is among its competing phases.", "r²SCAN can give a metal moments that are too large, or that the real one lacks, and can choose the wrong order."], "structure": {"cell": {"a": 6.64, "c": 3.953}, "sites": [["Zr", "4g", 0.1746, 0.6746, 0], ["Fe", "2b", 0, 0, 0.5], ["Ge", "4h", 0.3675, 0.8675, 0.5]], "relaxed_in": "r²SCAN", "starting_structure": "a calculated one from the Alexandria database"}, "values": {"plasma_frequency_eV": 2.53, "rms_fermi_velocity_1e5_m_per_s": 3.72, "resistivity_times_mean_free_path_1e-16_ohm_m2": 31.4, "lowest_plasma_frequency_eV": 2.14, "highest_plasma_frequency_eV": 2.7, "resistivity_times_mean_free_path_along_best_axis_1e-16_ohm_m2": 27.8, "resistivity_times_mean_free_path_along_worst_axis_1e-16_ohm_m2": 42.0}, "ground_state": {"method": "r²SCAN", "program": "dft", "energy_above_hull_meV_per_atom": 70, "magnetic_order": "antiferromagnetic"}, "notes_on_the_results": {"notes": ["The plasma frequency is 2.70 eV in the ab plane and 2.14 along c, with a root mean square of 2.53. On their own k-mesh, these sums have 0.31 states per eV and atom at the Fermi level.", "The resistivity times λ is 27.8 × 10⁻¹⁶ Ω m² in the ab plane and 42.0 along c, with a harmonic mean of 31.4.", "The remaining notes are on the crystal's structure and ground state.", "Another structure of this formula, one from Alexandria in space group C2/m, lies 33 meV per atom below the crystal."]}, "run_times": {"this_property": ["r²SCAN single point with band energies, 8 runs (10 atoms, 504 k-points, spin-polarised): from 21 s (bands at 320 k-points) to 54 s (bands at 600 k-points) on 16 vCPUs, summing to 5.2 min.", "BoltzTraP2, band interpolation and Boltzmann transport, 4 runs (10 atoms, 12 bands): from 4 s (63 irreducible k-points) to 11 s (1,200 irreducible k-points) on 4 vCPUs (AMD EPYC), summing to 24 s.", "Together these used 85 vCPU-minutes."]}}